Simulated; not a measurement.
{"formula": "Rb2PtAuO4", "space_group": "Amm2", "property": "band gap", "method": {"name": "HSE06, without phonons or spin–orbit coupling", "program": "dft", "known_error": "In our one test on a magnet of a 4d or 5d metal HSE06's gap was about 2 eV wider than the measured one, and in 44 magnetic insulators of 3d metals it missed by 0.7 eV on average."}, "notes": ["Whether the gap is direct is judged in the zone of the magnetic cell, which is 4 times as large as the crystal's primitive cell and folds its bands.", "Spin–orbit coupling, which is left out, may change this gap.", "The remaining notes are on the crystal's structure and ground state.", "The magnetic orders were compared without spin–orbit coupling, which is strong on Pt, and can change which is lowest.", "r²SCAN can choose the wrong magnetic order, or give one to a crystal that really has none."], "caution": "Some of these results are doubtful; see the notes after them.", "values": {"band_gap_eV": 1.7, "gap_type": "indirect", "least_direct_gap_eV": 1.75, "band_gap_with_spin_orbit_eV": null, "sizes_of_the_largest_moments_within_atomic_spheres_μB": {"Pt": 0.4, "O": 0.22}}, "structure": {"cell": {"a": 6.051, "b": 4.756, "c": 12.113}, "sites": [["Rb", "2a", 0, 0, 0], ["Rb", "2b", 0.5, 0, 0.3953], ["Pt", "2a", 0, 0, 0.7002], ["Au", "2b", 0.5, 0, 0.6951], ["O", "4c", 0.2447, 0, 0.5906], ["O", "4c", 0.2543, 0, 0.8046]], "relaxed_in": "r²SCAN", "starting_structure": "a calculated one from the Open Quantum Materials Database"}, "ground_state": {"method": "r²SCAN", "program": "dft", "energy_above_hull_meV_per_atom": 59, "band_gap_eV": 0.49, "band_gap_with_spin_orbit_eV": 0.46, "magnetic_order": "antiferromagnetic", "kind_of_order_is_decided_in_this_method": false}, "notes_on_the_results": {"notes": ["HSE06 can hold up moments and open a false gap in a compound of a 4d or 5d metal that is really a metal, as many ruthenates and molybdates are.", "HSE06 with spin–orbit coupling isn't set up here for magnets. The change that the coupling makes in r²SCAN would leave a gap of 1.67 eV, but what it does to this partly filled shell there needn't hold in HSE06.", "The remaining notes are on the crystal's structure and ground state.", "The magnetic order is undecided, since the lowest states are too close to rank with confidence.", "The pattern of the opposed spins is in doubt, since the order that was lowest in rougher runs seems to lack a change of structure by which the ground state gained. The gap depends on the order: in r²SCAN and on the same k-points, another state, with a net moment of 1.0 μB per formula unit, has a gap that is 0.11 eV narrower.", "In its magnetic order, a distortion shifts atoms by up to 0.07 Å, which is averaged out in the structure that is given.", "The ground state's band edges weren't searched for again with spin–orbit coupling, so its gap with that may be too wide."]}, "run_times": {"this_property": ["HSE06 single point with band energies (32 atoms, 15 k-points, bands at 5 k-points, spin-polarised): 93 s on 32 vCPUs (Intel Xeon)."]}}